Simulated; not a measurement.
{"material": "LuB₂ on 3C-SiC(001)", "family": "contacts to silicon carbide", "design": {"semiconductor": "3C-SiC", "face": "(001)", "contact": "LuB2"}, "name": "LuB₂ on 3C-SiC(001)", "semiconductor": "3C-SiC", "semiconductor_face": "(001)", "contact": "LuB2", "contact_structure": "relaxed from COD 1510749", "contact_space_group": "P6/mmm", "spin": "none, so any magnetic order is left out", "terminating_element": null, "segregated_element": null, "method": "Periodic cells of alternating semiconductor and contact, each with two interfaces and its own orientation of the contact, which takes the strain. The learned potential PET-MAD chose each cell's endings and arrangement. Our DFT code then relaxed all but the semiconductor's middle in r²SCAN (PAW, 480 eV). A barrier joins r²SCAN's Fermi level to the bulk's HSE06 band edges through the electrostatic potential in that middle, with spin–orbit coupling in the valence edge. It and the interface energy are means of the cell's two interfaces. The interface energy is against the bulk semiconductor and the strained contact, whose strain energy is the learned potential's, at the chemical potentials given, which are in the middle of any range that is left free, and against the pure element for any added atoms. That with no reservoir has each cell at the potentials that favour it least, of those that the two crystals allow. A relaxation has settled once its forces are under 0.12 eV/Å and the next step promises under 0.03 eV, or once they are under 0.35 eV/Å and two steps have gained under 0.03 eV.", "check_against_measurements": {"summary": "This method failed its comparison with measurements on such contacts. Against 8 published barriers of cleanly laid or reacted contacts on bare 6H-SiC, it was 0.39 eV off (root mean square), and 0.18 eV too high on average. Seven more, on oxygen-covered 3C-SiC, were 0.71 eV too low. Over all 15, the difference between two contacts was 0.51 eV off, which is worse than the 0.41 eV of predicting none, and had the right sign in only 12 of 23 pairs that differ by 0.2 eV or more. Most compounds, and interface energies, are unchecked. The calculated gaps are 0.11 to 0.14 eV under the measured ones in Hara's thesis (Kyoto University). So these values are this method's, and aren't known to be a real contact's.", "properties": {}}, "known_limit": "Where our DFT code holds a lanthanide's 4f shell in the core, it uses pslibrary's PAW files with an added f projector. That projector was set by agreement with VASP, so a repeat in VASP isn't wholly independent.", "notes": ["the 4f electrons of Lu are held in the core, as for a trivalent atom", "every interface is clean and at 0 K; the search lets the outer 3 to 4 Å of each crystal mix, which for a reactive metal can take up most or all of the contact, as that may be only 11 Å thick", "the search is short and can miss the lowest arrangement, and the barriers have no image lowering or band bending", "the k-mesh is shifted to leave out the zone's centre, so states at a band's very edge aren't sampled; a negative barrier means that the Fermi level lies in the band, and its size is rough", "VASP supplied the band edges' small steps from the k-mesh to the true extrema, and the spin–orbit shift"], "caution": "Some of these results are doubtful; see the notes after them.", "electron_barrier_eV": 0.41, "hole_barrier_eV": 1.81, "hse06_band_gap_eV": 2.22, "interface_energy_J_per_m2": 2.35, "interface_energy_with_no_reservoir_J_per_m2": 2.5, "values_are": "means over the cells", "cells_without_a_result": 0, "barrier_standard_error_eV": 0.22, "barrier_standard_error_is": "from the difference between a cell's two interfaces", "chemical_potentials_against_the_elements_eV": {"Si": -0.36, "C": -0.36, "Lu": -1.19, "B": -0.59}, "cells": [{"contact_face": "(10-11)", "contact_strains_percent": [4.9, 0.4], "area_angstrom2": 47.4, "formula": "C51B36Lu18Si50", "electron_barrier_eV": 0.38, "hole_barrier_eV": 1.84, "interface_energy_J_per_m2": 2.21, "rough_electron_barriers_at_the_semiconductors_upper_and_lower_faces_from_the_field_in_its_middle_eV": [0.1, 0.67], "k_mesh": [4, 4, 1], "largest_force_eV_per_angstrom": 0.297, "relaxation_settled": true, "thickest_mixed_layer_angstrom": 0.3, "contact_atoms": 54, "contact_atoms_over_3.6_angstrom_from_the_semiconductors": 32, "structure_from_the_learned_potential": {"lattice_angstrom": [[3.079, 6.157, 0.0], [-6.157, 3.079, 0.0], [-0.596, 3.2, 35.499]], "species": ["B", "B", "B", "Lu", "Lu", "Lu", "B", "B", "B", "B", "B", "B", "Lu", "Lu", "Lu", "B", "B", "B", "B", "C", "C", "C", "C", "C", "Si", "Si", "Si", "Si", "Si", "C", "C", "C", "C", "C", "Si", "Si", "Si", "Si", "Si", "C", "C", "C", "C", "C", "Si", "Si", "Si", "Si", "Si", "C", "C", "C", "C", "C", "Si", "Si", "Si", "Si", "Si", "C", "C", "C", "C", "C", "Si", "Si", "Si", "Si", "Si", "C", "C", "C", "C", "C", "Si", "Si", "Si", "Si", "Si", "C", "C", "C", "C", "C", "Si", "Si", "Si", "Si", "Si", "C", "C", "C", "C", "C", "Si", "Si", "Si", "Si", "Si", "C", "C", "C", "C", "C", "Si", "Si", "Si", "Si", "Si", "C", "C", "C", "C", "C", "Si", "Si", "Si", "Si", "Si", "B", "B", "C", "Lu", "Lu", "Lu", "B", "B", "B", "B", "B", "B", "Lu", "Lu", "Lu", "B", "B", "B", "B", "B", "B", "Lu", "Lu", "Lu", "B", "B", "B", "B", "B", "B", "Lu", "Lu", "Lu", "B", "B", "B"], "cartesian_positions_angstrom": [[-1.855, 8.059, -15.728], [-1.859, 2.962, -15.665], [1.224, 3.972, -15.664], [0.307, 1.479, -15.408], [0.348, 6.55, -15.3], [-2.692, 5.523, -15.285], [-3.592, 2.994, -14.991], [-3.622, 8.101, -14.953], [-0.458, 4.017, -14.899], [-4.044, 4.118, -13.734], [2.197, 6.201, -13.608], [-0.867, 5.045, -13.266], [-1.702, 7.799, -13.164], [1.467, 3.574, -13.007], [-1.705, 2.651, -12.995], [0.458, 1.067, -13.0], [-2.717, 4.924, -12.836], [0.29, 6.17, -12.339], [2.775, 6.107, -11.976], [-0.056, 4.719, -11.617], [-0.003, 7.553, -11.506], [0.012, 1.46, -11.456], [-3.032, 4.712, -11.398], [-3.128, 7.802, -11.35], [-4.597, 4.61, -10.375], [-1.504, 4.67, -10.376], [-1.58, 1.533, -10.36], [-1.535, 7.672, -10.332], [1.513, 4.624, -10.329], [-1.525, 3.094, -9.293], [-4.591, 3.079, -9.27], [1.517, 3.073, -9.268], [1.51, 6.166, -9.252], [-1.533, 6.162, -9.231], [-3.073, 9.235, -8.182], [-3.063, 3.09, -8.177], [-0.007, 3.074, -8.172], [-3.087, 6.159, -8.17], [-0.006, 6.167, -8.144], [-3.08, 7.701, -7.086], [-0.002, 1.536, -7.086], [-3.079, 4.622, -7.081], [-0.004, 4.615, -7.077], [-3.074, 1.554, -7.075], [-4.618, 4.618, -5.992], [1.538, 4.618, -5.991], [-1.54, 7.703, -5.99], [-1.541, 4.62, -5.987], [-1.537, 1.54, -5.987], [-4.619, 3.081, -4.9], [1.539, 3.079, -4.902], [1.539, 6.157, -4.901], [-1.539, 3.08, -4.9], [-1.54, 6.162, -4.902], [0.0, 6.157, -3.81], [-3.079, 3.079, -3.81], [-3.079, 6.157, -3.81], [0.0, 0.0, -3.81], [0.0, 3.079, -3.81], [-3.079, 1.539, -2.721], [-3.079, 4.618, -2.721], [-3.079, 7.696, -2.721], [0.0, 1.539, -2.721], [0.0, 4.618, -2.721], [1.539, 4.618, -1.633], [-1.539, 1.539, -1.633], [-1.539, 4.618, -1.633], [-1.539, 7.696, -1.633], [-4.618, 4.618, -1.633], [1.539, 6.157, -0.544], [-1.539, 3.079, -0.544], [-1.539, 6.157, -0.544], [-4.618, 3.079, -0.544], [1.539, 3.079, -0.544], [-3.079, 6.157, 0.544], [0.0, 0.0, 0.544], [0.0, 3.079, 0.544], [0.0, 6.157, 0.544], [-3.079, 3.079, 0.544], [-3.079, 7.696, 1.633], [0.0, 1.539, 1.633], [0.0, 4.618, 1.633], [-3.079, 1.539, 1.633], [-3.079, 4.618, 1.633], [-1.539, 4.618, 2.721], [-1.539, 7.696, 2.721], [-4.618, 4.618, 2.721], [1.539, 4.618, 2.721], [-1.539, 1.539, 2.721], [-1.539, 6.157, 3.81], [-4.618, 3.079, 3.81], [1.539, 3.079, 3.81], [1.539, 6.157, 3.81], [-1.539, 3.079, 3.81], [0.002, 3.067, 4.893], [0.004, 6.157, 4.896], [-3.076, 3.08, 4.892], [-3.083, 6.152, 4.896], [-0.002, 0.007, 4.895], [-3.079, 7.701, 5.974], [-0.008, 4.599, 5.978], [-3.044, 1.551, 5.991], [-3.106, 4.608, 6.004], [-0.004, 1.539, 6.017], [-1.52, 7.712, 7.027], [-1.553, 4.59, 7.05], [1.535, 4.622, 7.05], [-4.641, 4.61, 7.122], [-1.522, 1.535, 7.124], [-1.48, 6.141, 8.033], [1.53, 3.096, 8.183], [1.556, 6.129, 8.199], [-4.649, 3.061, 8.208], [-1.567, 3.09, 8.242], [-2.968, 6.466, 9.046], [-0.013, 6.111, 9.193], [0.004, 3.36, 9.266], [-3.098, 8.814, 9.272], [-3.148, 2.967, 9.291], [-0.182, 4.797, 10.825], [-3.356, 3.637, 11.134], [2.854, 5.896, 11.158], [-1.155, 1.976, 11.346], [-4.214, 6.074, 11.364], [-1.204, 7.214, 11.375], [-1.972, 4.651, 11.734], [1.252, 5.683, 11.732], [-5.079, 3.66, 11.806], [0.757, 6.777, 13.169], [-2.32, 5.757, 13.172], [0.73, 1.674, 13.216], [-0.098, 4.266, 13.514], [-3.183, 8.343, 13.58], [-3.183, 3.23, 13.582], [-0.971, 6.823, 13.908], [-0.981, 1.718, 13.92], [-4.057, 5.802, 13.936], [-1.339, 7.942, 15.406], [-1.341, 2.82, 15.395], [1.733, 3.839, 15.396], [-2.206, 5.403, 15.762], [0.871, 6.428, 15.758], [-5.289, 4.375, 15.771], [-3.07, 2.857, 16.138], [0.006, 3.891, 16.115], [-3.067, 7.988, 16.138], [-3.439, 3.964, 17.613], [-0.358, 5.0, 17.577], [2.718, 6.018, 17.606], [-1.219, 7.579, 17.991], [-1.227, 2.447, 17.965], [-4.299, 6.563, 17.961], [-2.098, 5.041, 18.337], [1.001, 6.07, 18.333], [-5.168, 4.008, 18.332]]}, "structure_relaxed_in_r2scan": {"lattice_angstrom": [[3.079, 6.157, 0.0], [-6.157, 3.079, 0.0], [-0.471, 3.115, 35.651]], "species": ["B", "B", "B", "Lu", "Lu", "Lu", "B", "B", "B", "B", "B", "B", "Lu", "Lu", "Lu", "B", "B", "B", "B", "C", "C", "C", "C", "C", "Si", "Si", "Si", "Si", "Si", "C", "C", "C", "C", "C", "Si", "Si", "Si", "Si", "Si", "C", "C", "C", "C", "C", "Si", "Si", "Si", "Si", "Si", "C", "C", "C", "C", "C", "Si", "Si", "Si", "Si", "Si", "C", "C", "C", "C", "C", "Si", "Si", "Si", "Si", "Si", "C", "C", "C", "C", "C", "Si", "Si", "Si", "Si", "Si", "C", "C", "C", "C", "C", "Si", "Si", "Si", "Si", "Si", "C", "C", "C", "C", "C", "Si", "Si", "Si", "Si", "Si", "C", "C", "C", "C", "C", "Si", "Si", "Si", "Si", "Si", "C", "C", "C", "C", "C", "Si", "Si", "Si", "Si", "Si", "B", "B", "C", "Lu", "Lu", "Lu", "B", "B", "B", "B", "B", "B", "Lu", "Lu", "Lu", "B", "B", "B", "B", "B", "B", "Lu", "Lu", "Lu", "B", "B", "B", "B", "B", "B", "Lu", "Lu", "Lu", "B", "B", "B"], "cartesian_positions_angstrom": [[-1.977, 8.194, -15.809], [-1.984, 3.068, -15.72], [1.1, 4.109, -15.755], [0.188, 1.606, -15.467], [0.233, 6.665, -15.358], [-2.878, 5.654, -15.406], [-3.7, 3.107, -15.065], [-3.689, 8.213, -15.054], [-0.616, 4.164, -15.002], [-4.132, 4.218, -13.745], [2.242, 6.241, -13.69], [-1.116, 5.327, -13.646], [-1.744, 7.808, -13.185], [1.346, 3.776, -13.017], [-1.748, 2.81, -12.951], [0.424, 1.142, -13.042], [-2.785, 5.053, -12.915], [-0.027, 6.054, -12.247], [2.666, 6.144, -12.045], [0.004, 4.687, -11.407], [-0.068, 7.543, -11.548], [-0.026, 1.468, -11.504], [-3.014, 4.741, -11.453], [-3.172, 7.85, -11.389], [-4.593, 4.615, -10.415], [-1.508, 4.658, -10.355], [-1.616, 1.52, -10.378], [-1.579, 7.701, -10.347], [1.507, 4.622, -10.269], [-1.552, 3.074, -9.293], [-4.607, 3.094, -9.279], [1.533, 3.051, -9.261], [1.522, 6.187, -9.235], [-1.547, 6.18, -9.238], [-3.076, 9.25, -8.174], [-3.081, 3.09, -8.178], [-0.015, 3.073, -8.185], [-3.084, 6.157, -8.171], [-0.012, 6.174, -8.151], [-3.073, 7.702, -7.085], [0.001, 1.548, -7.082], [-3.089, 4.624, -7.077], [-0.014, 4.617, -7.081], [-3.08, 1.554, -7.074], [-4.624, 4.625, -5.986], [1.539, 4.625, -6.003], [-1.537, 7.707, -5.986], [-1.551, 4.614, -5.99], [-1.538, 1.542, -5.99], [-4.621, 3.087, -4.893], [1.54, 3.091, -4.899], [1.536, 6.158, -4.899], [-1.538, 3.077, -4.895], [-1.54, 6.159, -4.901], [0.0, 6.157, -3.81], [-3.079, 3.079, -3.81], [-3.079, 6.157, -3.81], [0.0, 0.0, -3.81], [0.0, 3.079, -3.81], [-3.079, 1.539, -2.721], [-3.079, 4.618, -2.721], [-3.079, 7.696, -2.721], [0.0, 1.539, -2.721], [0.0, 4.618, -2.721], [1.539, 4.618, -1.633], [-1.539, 1.539, -1.633], [-1.539, 4.618, -1.633], [-1.539, 7.696, -1.633], [-4.618, 4.618, -1.633], [1.539, 6.157, -0.544], [-1.539, 3.079, -0.544], [-1.539, 6.157, -0.544], [-4.618, 3.079, -0.544], [1.539, 3.079, -0.544], [-3.079, 6.157, 0.544], [0.0, 0.0, 0.544], [0.0, 3.079, 0.544], [0.0, 6.157, 0.544], [-3.079, 3.079, 0.544], [-3.079, 7.696, 1.633], [0.0, 1.539, 1.633], [0.0, 4.618, 1.633], [-3.079, 1.539, 1.633], [-3.079, 4.618, 1.633], [-1.539, 4.618, 2.721], [-1.539, 7.696, 2.721], [-4.618, 4.618, 2.721], [1.539, 4.618, 2.721], [-1.539, 1.539, 2.721], [-1.539, 6.157, 3.81], [-4.618, 3.079, 3.81], [1.539, 3.079, 3.81], [1.539, 6.157, 3.81], [-1.539, 3.079, 3.81], [0.003, 3.069, 4.894], [0.002, 6.161, 4.897], [-3.077, 3.082, 4.893], [-3.083, 6.153, 4.897], [-0.001, 0.006, 4.894], [-3.078, 7.705, 5.972], [-0.005, 4.605, 5.971], [-3.048, 1.556, 5.991], [-3.102, 4.609, 5.999], [0.002, 1.536, 6.012], [-1.522, 7.71, 7.032], [-1.552, 4.595, 7.047], [1.536, 4.628, 7.049], [-4.634, 4.611, 7.124], [-1.518, 1.538, 7.121], [-1.487, 6.142, 8.028], [1.534, 3.108, 8.154], [1.545, 6.139, 8.195], [-4.645, 3.058, 8.213], [-1.557, 3.095, 8.23], [-2.969, 6.423, 9.07], [-0.024, 6.139, 9.206], [0.026, 3.316, 9.274], [-3.112, 8.825, 9.28], [-3.132, 2.956, 9.3], [-0.182, 4.857, 10.877], [-3.345, 3.693, 11.154], [2.871, 5.933, 11.178], [-1.139, 2.011, 11.385], [-4.238, 6.175, 11.393], [-1.195, 7.27, 11.397], [-1.942, 4.678, 11.77], [1.24, 5.716, 11.778], [-5.055, 3.703, 11.839], [0.751, 6.833, 13.216], [-2.312, 5.805, 13.215], [0.743, 1.725, 13.243], [-0.088, 4.299, 13.552], [-3.176, 8.371, 13.6], [-3.168, 3.269, 13.612], [-0.963, 6.881, 13.939], [-0.97, 1.759, 13.966], [-4.04, 5.837, 13.972], [-1.328, 7.992, 15.459], [-1.339, 2.858, 15.451], [1.742, 3.892, 15.444], [-2.202, 5.441, 15.806], [0.875, 6.463, 15.802], [-5.281, 4.415, 15.814], [-3.058, 2.9, 16.182], [0.015, 3.924, 16.166], [-3.066, 8.031, 16.178], [-3.429, 4.008, 17.676], [-0.356, 5.038, 17.651], [2.73, 6.054, 17.665], [-1.214, 7.63, 18.049], [-1.2, 2.492, 18.045], [-4.292, 6.596, 18.032], [-2.086, 5.066, 18.403], [0.995, 6.112, 18.386], [-5.156, 4.041, 18.391]]}}, {"contact_face": "(10-11)", "contact_strains_percent": [3.3, -2.2], "area_angstrom2": 75.8, "formula": "C80B61Lu30Si80", "electron_barrier_eV": 0.33, "hole_barrier_eV": 1.89, "interface_energy_J_per_m2": 2.42, "rough_electron_barriers_at_the_semiconductors_upper_and_lower_faces_from_the_field_in_its_middle_eV": [0.14, 0.53], "k_mesh": [4, 2, 1], "largest_force_eV_per_angstrom": 0.111, "relaxation_settled": true, "thickest_mixed_layer_angstrom": 0.0, "contact_atoms": 91, "contact_atoms_over_3.6_angstrom_from_the_semiconductors": 59, "structure_from_the_learned_potential": {"lattice_angstrom": [[3.079, 6.157, 0.0], [-9.236, 6.157, 0.0], [-3.649, 3.626, 35.664]], "species": ["B", "B", "B", "B", "B", "Lu", "Lu", "Lu", "Lu", "Lu", "B", "B", "B", "B", "B", "B", "B", "B", "B", "B", "Lu", "Lu", "Lu", "Lu", "B", "Lu", "B", "B", "B", "B", "B", "C", "C", "C", "C", "C", "C", "C", "C", "Si", "Si", "Si", "Si", "Si", "Si", "Si", "Si", "C", "C", "C", "C", "C", "C", "C", "C", "Si", "Si", "Si", "Si", "Si", "Si", "Si", "Si", "C", "C", "C", "C", "C", "C", "C", "C", "Si", "Si", "Si", "Si", "Si", "Si", "Si", "Si", "C", "C", "C", "C", "C", "C", "C", "C", "Si", "Si", "Si", "Si", "Si", "Si", "Si", "Si", "C", "C", "C", "C", "C", "C", "C", "C", "Si", "Si", "Si", "Si", "Si", "Si", "Si", "Si", "C", "C", "C", "C", "C", "C", "C", "C", "Si", "Si", "Si", "Si", "Si", "Si", "Si", "Si", "C", "C", "C", "C", "C", "C", "C", "C", "Si", "Si", "Si", "Si", "Si", "Si", "Si", "Si", "C", "C", "C", "C", "C", "C", "C", "C", "Si", "Si", "Si", "Si", "Si", "Si", "Si", "Si", "C", "C", "C", "C", "C", "C", "C", "C", "Si", "Si", "Si", "Si", "Si", "Si", "Si", "Si", "C", "C", "C", "C", "C", "C", "C", "C", "Si", "Si", "Si", "Si", "Si", "Si", "Si", "Si", "B", "B", "B", "B", "B", "Lu", "Lu", "Lu", "Lu", "Lu", "B", "B", "B", "B", "B", "B", "B", "B", "B", "B", "Lu", "Lu", "Lu", "Lu", "Lu", "B", "B", "B", "B", "B", "B", "B", "B", "B", "B", "Lu", "Lu", "Lu", "Lu", "Lu", "B", "B", "B", "B", "B", "B", "B", "B", "B", "B", "Lu", "Lu", "Lu", "Lu", "Lu", "B", "B", "B", "B", "B"], "cartesian_positions_angstrom": [[1.202, 5.132, -15.79], [-4.944, 7.606, -15.763], [-1.843, 8.858, -15.759], [-8.017, 6.362, -15.751], [-1.863, 3.934, -15.707], [0.327, 7.597, -15.448], [0.317, 2.616, -15.374], [-5.754, 5.146, -15.359], [-5.806, 10.009, -15.355], [-2.719, 6.352, -15.34], [-3.528, 8.769, -15.027], [2.57, 6.26, -15.022], [-0.523, 5.056, -14.992], [-6.714, 7.519, -14.959], [-3.499, 3.885, -14.922], [-3.845, 9.883, -13.829], [-0.976, 1.164, -13.744], [-0.853, 6.191, -13.641], [-7.242, 8.557, -13.597], [-3.935, 4.884, -13.27], [1.387, 4.82, -13.184], [-4.826, 7.438, -13.164], [-1.722, 8.604, -13.068], [-1.625, 3.614, -13.019], [0.468, 7.249, -13.012], [-7.887, 6.001, -12.919], [-5.778, 4.678, -12.906], [0.352, 2.047, -12.891], [-2.793, 6.106, -12.304], [-6.331, 9.201, -12.15], [-0.307, 6.121, -11.986], [-3.137, 4.696, -11.6], [-3.079, 7.498, -11.502], [-6.226, 10.655, -11.492], [0.016, 7.628, -11.468], [-6.155, 4.688, -11.444], [0.081, 1.659, -11.45], [-6.138, 7.839, -11.367], [-0.061, 4.741, -11.356], [-1.49, 1.541, -10.399], [-4.618, 4.664, -10.396], [-4.659, 10.742, -10.394], [-1.573, 7.681, -10.365], [-4.588, 7.672, -10.336], [-7.662, 7.742, -10.327], [-1.566, 4.614, -10.324], [1.512, 4.621, -10.317], [-4.613, 3.091, -9.304], [-7.701, 6.149, -9.284], [-4.586, 9.231, -9.272], [-1.556, 3.07, -9.267], [1.558, 6.18, -9.265], [-1.568, 6.162, -9.252], [-4.616, 6.152, -9.24], [1.53, 3.102, -9.213], [-3.088, 3.074, -8.181], [-3.064, 9.246, -8.178], [0.003, 6.166, -8.179], [-6.166, 6.15, -8.177], [-9.226, 6.163, -8.174], [-6.144, 9.24, -8.168], [-0.011, 3.086, -8.157], [-3.089, 6.162, -8.15], [-6.157, 7.695, -7.085], [-0.007, 7.699, -7.084], [-6.154, 4.618, -7.079], [-3.077, 7.708, -7.078], [-0.004, 4.63, -7.08], [-3.082, 4.613, -7.08], [-6.148, 10.78, -7.08], [-0.002, 1.542, -7.076], [1.542, 4.621, -5.994], [-7.696, 7.7, -5.991], [-4.619, 7.7, -5.99], [-1.541, 1.54, -5.991], [-1.541, 4.621, -5.989], [-4.614, 10.776, -5.988], [-1.541, 7.699, -5.987], [-4.618, 4.618, -5.988], [1.538, 6.158, -4.901], [-1.54, 3.08, -4.901], [-4.619, 9.237, -4.899], [-7.695, 6.159, -4.9], [-7.696, 9.239, -4.901], [-1.541, 6.159, -4.899], [-4.618, 3.08, -4.898], [-4.617, 6.159, -4.9], [-6.157, 9.236, -3.81], [0.0, 0.0, -3.81], [-3.079, 6.157, -3.81], [-3.079, 9.236, -3.81], [-6.157, 6.157, -3.81], [0.0, 3.079, -3.81], [0.0, 6.157, -3.81], [-3.079, 3.079, -3.81], [-6.157, 10.775, -2.721], [0.0, 1.539, -2.721], [-3.079, 7.696, -2.721], [-6.157, 4.618, -2.721], [-6.157, 7.696, -2.721], [0.0, 4.618, -2.721], [0.0, 7.696, -2.721], [-3.079, 4.618, -2.721], [-4.618, 7.696, -1.633], [-4.618, 10.775, -1.633], [-1.539, 4.618, -1.633], [-1.539, 7.696, -1.633], [-4.618, 4.618, -1.633], [-7.696, 7.696, -1.633], [1.539, 4.618, -1.633], [-1.539, 1.539, -1.633], [-4.618, 9.236, -0.544], [-7.696, 6.157, -0.544], [-1.539, 6.157, -0.544], [-4.618, 3.079, -0.544], [-4.618, 6.157, -0.544], [1.539, 3.079, -0.544], [1.539, 6.157, -0.544], [-1.539, 3.079, -0.544], [-3.079, 6.157, 0.544], [-3.079, 9.236, 0.544], [0.0, 3.079, 0.544], [0.0, 6.157, 0.544], [-3.079, 3.079, 0.544], [-6.157, 6.157, 0.544], [-6.157, 9.236, 0.544], [0.0, 0.0, 0.544], [-3.079, 7.696, 1.633], [-6.157, 4.618, 1.633], [0.0, 4.618, 1.633], [0.0, 7.696, 1.633], [-3.079, 4.618, 1.633], [-6.157, 7.696, 1.633], [-6.157, 10.775, 1.633], [0.0, 1.539, 1.633], [-1.539, 4.618, 2.721], [-1.539, 7.696, 2.721], [-7.696, 7.696, 2.721], [1.539, 4.618, 2.721], [-1.539, 1.539, 2.721], [-4.618, 4.618, 2.721], [-4.618, 7.696, 2.721], [-4.618, 10.775, 2.721], [-1.539, 6.157, 3.81], [-4.618, 3.079, 3.81], [1.539, 3.079, 3.81], [1.539, 6.157, 3.81], [-1.539, 3.079, 3.81], [-4.618, 6.157, 3.81], [-4.618, 9.236, 3.81], [-7.696, 6.157, 3.81], [-0.001, 3.08, 4.886], [-0.006, 6.156, 4.896], [-6.153, 6.165, 4.904], [-6.152, 9.232, 4.892], [-9.232, 6.157, 4.893], [-3.082, 3.071, 4.894], [-3.08, 6.158, 4.899], [-3.077, 9.224, 4.894], [0.012, 1.547, 5.98], [-6.146, 4.605, 5.977], [-3.066, 4.614, 5.982], [-6.166, 10.764, 5.984], [-0.014, 4.613, 5.988], [-0.021, 7.691, 6.002], [-6.135, 7.715, 6.019], [-3.096, 7.694, 6.016], [-1.53, 1.534, 7.044], [-4.61, 10.76, 7.043], [-4.598, 4.604, 7.05], [1.52, 4.616, 7.065], [-7.686, 7.739, 7.075], [-1.542, 4.596, 7.083], [-1.569, 7.673, 7.103], [-4.608, 7.705, 7.147], [-7.653, 6.172, 8.056], [1.527, 6.177, 8.119], [-1.519, 3.031, 8.162], [-4.595, 3.073, 8.148], [-4.583, 6.123, 8.194], [1.514, 3.102, 8.216], [-1.577, 6.128, 8.217], [-4.633, 9.263, 8.257], [-6.093, 12.083, 9.061], [-6.166, 5.881, 9.149], [-3.026, 9.654, 9.204], [0.015, 6.141, 9.233], [-3.048, 2.96, 9.216], [-0.026, 3.179, 9.296], [-6.213, 9.648, 9.286], [-3.104, 5.898, 9.313], [-0.165, 7.558, 10.832], [-6.379, 4.914, 11.001], [-0.197, 2.557, 11.177], [-3.254, 6.224, 11.22], [-6.363, 9.752, 11.28], [-7.31, 7.301, 11.315], [-4.199, 8.472, 11.396], [-1.086, 4.822, 11.445], [2.012, 6.024, 11.442], [-4.138, 3.654, 11.507], [-1.855, 2.356, 11.813], [-1.908, 7.322, 11.807], [-4.957, 6.053, 11.846], [-4.988, 10.905, 11.855], [1.195, 3.573, 11.924], [-5.418, 7.068, 13.249], [-8.436, 5.854, 13.253], [-2.284, 8.342, 13.26], [-2.299, 3.394, 13.271], [0.779, 4.635, 13.301], [-0.059, 7.08, 13.613], [-6.226, 4.601, 13.625], [-0.075, 2.129, 13.642], [-3.134, 5.852, 13.659], [-6.221, 9.51, 13.682], [-7.092, 7.016, 13.992], [-3.994, 8.264, 14.011], [-0.924, 4.567, 14.031], [-4.001, 3.338, 14.025], [2.153, 5.789, 14.029], [-1.308, 5.604, 15.487], [-4.385, 9.296, 15.48], [1.763, 6.831, 15.483], [-4.392, 4.369, 15.484], [-7.48, 8.059, 15.486], [-2.17, 3.102, 15.865], [-5.254, 6.802, 15.85], [0.907, 4.335, 15.873], [-2.167, 8.03, 15.858], [-5.248, 11.727, 15.858], [0.054, 6.762, 16.232], [-6.102, 4.304, 16.226], [0.058, 1.839, 16.241], [-3.027, 5.534, 16.239], [-6.103, 9.226, 16.247], [-0.334, 7.791, 17.703], [-6.488, 5.344, 17.674], [-0.336, 2.871, 17.698], [-3.417, 6.568, 17.689], [-6.489, 10.267, 17.713], [-1.195, 5.299, 18.081], [-4.274, 8.996, 18.071], [1.892, 6.545, 18.072], [-4.268, 4.061, 18.068], [-7.342, 7.772, 18.096], [-2.04, 2.801, 18.462], [-5.125, 6.508, 18.44], [1.037, 4.048, 18.456], [-2.055, 7.722, 18.443], [-5.119, 11.435, 18.446]]}, "structure_relaxed_in_r2scan": {"lattice_angstrom": [[3.079, 6.157, 0.0], [-9.236, 6.157, 0.0], [-3.624, 3.617, 35.72]], "species": ["B", "B", "B", "B", "B", "Lu", "Lu", "Lu", "Lu", "Lu", "B", "B", "B", "B", "B", "B", "B", "B", "B", "B", "Lu", "Lu", "Lu", "Lu", "B", "Lu", "B", "B", "B", "B", "B", "C", "C", "C", "C", "C", "C", "C", "C", "Si", "Si", "Si", "Si", "Si", "Si", "Si", "Si", "C", "C", "C", "C", "C", "C", "C", "C", "Si", "Si", "Si", "Si", "Si", "Si", "Si", "Si", "C", "C", "C", "C", "C", "C", "C", "C", "Si", "Si", "Si", "Si", "Si", "Si", "Si", "Si", "C", "C", "C", "C", "C", "C", "C", "C", "Si", "Si", "Si", "Si", "Si", "Si", "Si", "Si", "C", "C", "C", "C", "C", "C", "C", "C", "Si", "Si", "Si", "Si", "Si", "Si", "Si", "Si", "C", "C", "C", "C", "C", "C", "C", "C", "Si", "Si", "Si", "Si", "Si", "Si", "Si", "Si", "C", "C", "C", "C", "C", "C", "C", "C", "Si", "Si", "Si", "Si", "Si", "Si", "Si", "Si", "C", "C", "C", "C", "C", "C", "C", "C", "Si", "Si", "Si", "Si", "Si", "Si", "Si", "Si", "C", "C", "C", "C", "C", "C", "C", "C", "Si", "Si", "Si", "Si", "Si", "Si", "Si", "Si", "C", "C", "C", "C", "C", "C", "C", "C", "Si", "Si", "Si", "Si", "Si", "Si", "Si", "Si", "B", "B", "B", "B", "B", "Lu", "Lu", "Lu", "Lu", "Lu", "B", "B", "B", "B", "B", "B", "B", "B", "B", "B", "Lu", "Lu", "Lu", "Lu", "Lu", "B", "B", "B", "B", "B", "B", "B", "B", "B", "B", "Lu", "Lu", "Lu", "Lu", "Lu", "B", "B", "B", "B", "B", "B", "B", "B", "B", "B", "Lu", "Lu", "Lu", "Lu", "Lu", "B", "B", "B", "B", "B"], "cartesian_positions_angstrom": [[1.177, 5.116, -15.775], [-4.982, 7.594, -15.746], [-1.89, 8.8, -15.732], [-8.049, 6.334, -15.724], [-1.881, 3.905, -15.709], [0.293, 7.576, -15.446], [0.29, 2.59, -15.374], [-5.813, 5.117, -15.378], [-5.847, 9.968, -15.3], [-2.754, 6.328, -15.337], [-3.568, 8.744, -15.023], [2.54, 6.26, -15.031], [-0.533, 5.035, -14.992], [-6.723, 7.488, -14.974], [-3.529, 3.868, -14.928], [-3.873, 9.865, -13.779], [-0.994, 1.127, -13.701], [-0.848, 6.165, -13.635], [-7.27, 8.536, -13.57], [-3.958, 4.869, -13.365], [1.364, 4.773, -13.155], [-4.836, 7.38, -13.134], [-1.718, 8.578, -13.046], [-1.656, 3.598, -12.989], [0.464, 7.227, -13.003], [-7.878, 5.998, -12.886], [-5.731, 4.67, -12.919], [0.326, 2.034, -12.881], [-2.798, 6.071, -12.323], [-6.316, 9.222, -12.179], [-0.344, 6.122, -11.966], [-3.115, 4.694, -11.56], [-3.092, 7.486, -11.51], [-6.23, 10.669, -11.479], [0.007, 7.612, -11.46], [-6.139, 4.681, -11.462], [0.064, 1.662, -11.432], [-6.153, 7.841, -11.389], [-0.062, 4.735, -11.353], [-1.497, 1.53, -10.383], [-4.612, 4.656, -10.383], [-4.656, 10.738, -10.394], [-1.586, 7.679, -10.36], [-4.597, 7.664, -10.338], [-7.668, 7.75, -10.326], [-1.557, 4.609, -10.303], [1.518, 4.626, -10.308], [-4.616, 3.084, -9.295], [-7.691, 6.149, -9.286], [-4.583, 9.226, -9.271], [-1.55, 3.063, -9.255], [1.558, 6.175, -9.25], [-1.564, 6.163, -9.235], [-4.616, 6.149, -9.232], [1.532, 3.101, -9.207], [-3.087, 3.07, -8.177], [-3.065, 9.245, -8.175], [0.003, 6.163, -8.169], [-6.162, 6.148, -8.176], [-9.221, 6.162, -8.175], [-6.144, 9.239, -8.168], [-0.005, 3.083, -8.153], [-3.088, 6.163, -8.146], [-6.155, 7.694, -7.083], [-0.006, 7.697, -7.077], [-6.154, 4.617, -7.074], [-3.078, 7.708, -7.073], [-0.003, 4.626, -7.074], [-3.08, 4.611, -7.077], [-6.143, 10.779, -7.078], [0.001, 1.539, -7.073], [1.544, 4.619, -5.993], [-7.694, 7.698, -5.99], [-4.619, 7.7, -5.99], [-1.54, 1.538, -5.99], [-1.541, 4.619, -5.987], [-4.613, 10.776, -5.987], [-1.541, 7.698, -5.986], [-4.617, 4.617, -5.987], [1.539, 6.157, -4.898], [-1.539, 3.078, -4.898], [-4.619, 9.236, -4.896], [-7.694, 6.158, -4.897], [-7.695, 9.237, -4.899], [-1.541, 6.158, -4.896], [-4.617, 3.079, -4.895], [-4.616, 6.158, -4.898], [-6.157, 9.236, -3.81], [0.0, 0.0, -3.81], [-3.079, 6.157, -3.81], [-3.079, 9.236, -3.81], [-6.157, 6.157, -3.81], [0.0, 3.079, -3.81], [0.0, 6.157, -3.81], [-3.079, 3.079, -3.81], [-6.157, 10.775, -2.721], [0.0, 1.539, -2.721], [-3.079, 7.696, -2.721], [-6.157, 4.618, -2.721], [-6.157, 7.696, -2.721], [0.0, 4.618, -2.721], [0.0, 7.696, -2.721], [-3.079, 4.618, -2.721], [-4.618, 7.696, -1.633], [-4.618, 10.775, -1.633], [-1.539, 4.618, -1.633], [-1.539, 7.696, -1.633], [-4.618, 4.618, -1.633], [-7.696, 7.696, -1.633], [1.539, 4.618, -1.633], [-1.539, 1.539, -1.633], [-4.618, 9.236, -0.544], [-7.696, 6.157, -0.544], [-1.539, 6.157, -0.544], [-4.618, 3.079, -0.544], [-4.618, 6.157, -0.544], [1.539, 3.079, -0.544], [1.539, 6.157, -0.544], [-1.539, 3.079, -0.544], [-3.079, 6.157, 0.544], [-3.079, 9.236, 0.544], [0.0, 3.079, 0.544], [0.0, 6.157, 0.544], [-3.079, 3.079, 0.544], [-6.157, 6.157, 0.544], [-6.157, 9.236, 0.544], [0.0, 0.0, 0.544], [-3.079, 7.696, 1.633], [-6.157, 4.618, 1.633], [0.0, 4.618, 1.633], [0.0, 7.696, 1.633], [-3.079, 4.618, 1.633], [-6.157, 7.696, 1.633], [-6.157, 10.775, 1.633], [0.0, 1.539, 1.633], [-1.539, 4.618, 2.721], [-1.539, 7.696, 2.721], [-7.696, 7.696, 2.721], [1.539, 4.618, 2.721], [-1.539, 1.539, 2.721], [-4.618, 4.618, 2.721], [-4.618, 7.696, 2.721], [-4.618, 10.775, 2.721], [-1.539, 6.157, 3.81], [-4.618, 3.079, 3.81], [1.539, 3.079, 3.81], [1.539, 6.157, 3.81], [-1.539, 3.079, 3.81], [-4.618, 6.157, 3.81], [-4.618, 9.236, 3.81], [-7.696, 6.157, 3.81], [-0.001, 3.08, 4.892], [-0.006, 6.16, 4.9], [-6.153, 6.168, 4.905], [-6.155, 9.234, 4.896], [-9.234, 6.16, 4.896], [-3.082, 3.073, 4.896], [-3.079, 6.161, 4.897], [-3.076, 9.226, 4.892], [0.013, 1.547, 5.978], [-6.139, 4.605, 5.964], [-3.065, 4.62, 5.972], [-6.169, 10.769, 5.977], [-0.013, 4.617, 5.987], [-0.018, 7.695, 6.004], [-6.138, 7.716, 6.016], [-3.094, 7.694, 6.006], [-1.525, 1.539, 7.054], [-4.606, 10.766, 7.023], [-4.597, 4.613, 7.041], [1.523, 4.619, 7.07], [-7.689, 7.728, 7.085], [-1.548, 4.603, 7.081], [-1.574, 7.689, 7.103], [-4.607, 7.709, 7.144], [-7.648, 6.151, 8.043], [1.535, 6.182, 8.125], [-1.519, 3.043, 8.157], [-4.6, 3.094, 8.138], [-4.592, 6.12, 8.183], [1.507, 3.095, 8.212], [-1.58, 6.137, 8.217], [-4.611, 9.281, 8.221], [-6.069, 12.07, 9.091], [-6.174, 5.996, 9.21], [-3.021, 9.599, 9.234], [0.017, 6.131, 9.231], [-3.053, 2.981, 9.221], [-0.027, 3.218, 9.307], [-6.199, 9.647, 9.254], [-3.117, 5.926, 9.314], [-0.203, 7.534, 10.917], [-6.41, 4.936, 11.04], [-0.199, 2.573, 11.21], [-3.282, 6.217, 11.252], [-6.379, 9.8, 11.281], [-7.31, 7.338, 11.345], [-4.206, 8.486, 11.421], [-1.103, 4.845, 11.436], [1.996, 6.106, 11.447], [-4.178, 3.672, 11.512], [-1.87, 2.388, 11.87], [-1.91, 7.298, 11.859], [-4.96, 6.053, 11.901], [-4.995, 10.933, 11.858], [1.189, 3.61, 11.938], [-5.411, 7.08, 13.282], [-8.44, 5.875, 13.272], [-2.292, 8.345, 13.279], [-2.311, 3.404, 13.286], [0.786, 4.651, 13.316], [-0.057, 7.07, 13.631], [-6.23, 4.591, 13.643], [-0.057, 2.13, 13.666], [-3.13, 5.832, 13.692], [-6.217, 9.516, 13.704], [-7.094, 7.021, 14.026], [-4.007, 8.252, 14.047], [-0.925, 4.587, 14.047], [-4.014, 3.342, 14.05], [2.15, 5.806, 14.05], [-1.319, 5.599, 15.529], [-4.388, 9.296, 15.526], [1.764, 6.834, 15.527], [-4.4, 4.357, 15.526], [-7.478, 8.057, 15.526], [-2.176, 3.092, 15.905], [-5.258, 6.789, 15.892], [0.901, 4.332, 15.896], [-2.173, 8.023, 15.886], [-5.253, 11.721, 15.887], [0.053, 6.75, 16.28], [-6.105, 4.29, 16.269], [0.052, 1.829, 16.279], [-3.024, 5.53, 16.279], [-6.103, 9.216, 16.285], [-0.338, 7.776, 17.765], [-6.493, 5.326, 17.721], [-0.331, 2.847, 17.764], [-3.408, 6.546, 17.749], [-6.492, 10.248, 17.765], [-1.19, 5.282, 18.146], [-4.267, 8.975, 18.14], [1.889, 6.525, 18.128], [-4.261, 4.049, 18.127], [-7.345, 7.759, 18.155], [-2.055, 2.786, 18.508], [-5.131, 6.495, 18.489], [1.028, 4.019, 18.505], [-2.06, 7.694, 18.498], [-5.126, 11.396, 18.503]]}}, {"contact_face": "(10-11)", "contact_strains_percent": [-0.5, -4.8], "area_angstrom2": 56.9, "formula": "C51B50Lu24Si54", "electron_barrier_eV": 0.52, "hole_barrier_eV": 1.7, "interface_energy_J_per_m2": 2.41, "rough_electron_barriers_at_the_semiconductors_upper_and_lower_faces_from_the_field_in_its_middle_eV": [-0.05, 1.09], "k_mesh": [4, 4, 1], "largest_force_eV_per_angstrom": 0.092, "relaxation_settled": true, "thickest_mixed_layer_angstrom": 0.0, "contact_atoms": 74, "contact_atoms_over_3.6_angstrom_from_the_semiconductors": 48, "structure_from_the_learned_potential": {"lattice_angstrom": [[6.157, 0.0, 0.0], [0.0, 9.236, 0.0], [-3.01, -1.6, 33.879]], "species": ["B", "B", "B", "B", "Lu", "Lu", "Lu", "Lu", "B", "B", "B", "B", "B", "B", "B", "B", "B", "B", "Lu", "Lu", "Lu", "Lu", "B", "B", "B", "C", "C", "C", "Si", "Si", "Si", "Si", "Si", "Si", "C", "C", "C", "C", "C", "C", "Si", "Si", "Si", "Si", "Si", "Si", "C", "C", "C", "C", "C", "C", "Si", "Si", "Si", "Si", "Si", "Si", "C", "C", "C", "C", "C", "C", "Si", "Si", "Si", "Si", "Si", "Si", "C", "C", "C", "C", "C", "C", "Si", "Si", "Si", "Si", "Si", "Si", "C", "C", "C", "C", "C", "C", "Si", "Si", "Si", "Si", "Si", "Si", "C", "C", "C", "C", "C", "C", "Si", "Si", "Si", "Si", "Si", "Si", "C", "C", "C", "C", "C", "C", "Si", "Si", "Si", "Si", "Si", "Si", "C", "C", "C", "C", "C", "C", "Si", "Si", "Si", "Si", "Si", "Si", "B", "B", "B", "B", "B", "Lu", "Lu", "Lu", "Lu", "B", "B", "B", "B", "B", "B", "B", "B", "Lu", "Lu", "Lu", "Lu", "B", "B", "B", "B", "B", "B", "B", "B", "Lu", "Lu", "Lu", "Lu", "B", "B", "B", "B", "B", "B", "B", "B", "Lu", "Lu", "Lu", "Lu", "B", "B", "B", "B"], "cartesian_positions_angstrom": [[6.08, 1.574, -13.632], [3.012, 1.583, -13.624], [1.476, 6.226, -13.572], [4.55, 6.222, -13.564], [6.08, 4.217, -13.325], [3.007, 4.201, -13.269], [1.473, 8.791, -13.229], [4.548, 8.797, -13.228], [4.554, 2.137, -12.916], [1.456, 2.097, -12.918], [3.017, 6.761, -12.829], [6.093, 6.758, -12.829], [1.425, 3.272, -11.589], [4.59, 3.295, -11.535], [6.097, 7.892, -11.41], [3.02, 7.89, -11.405], [6.094, 3.809, -10.936], [3.061, 3.76, -10.925], [6.068, 1.265, -10.897], [2.991, 1.314, -10.866], [4.581, 5.9, -10.751], [1.508, 5.799, -10.717], [4.554, 8.422, -10.672], [1.484, 8.392, -10.656], [0.949, 3.318, -9.698], [2.472, 3.46, -9.558], [4.575, 0.058, -9.356], [1.497, 0.007, -9.348], [3.05, 0.024, -8.24], [6.124, 0.008, -8.238], [0.13, 6.123, -8.199], [2.947, 6.141, -8.192], [5.846, 3.056, -8.106], [3.456, 3.129, -8.048], [6.142, 7.7, -7.132], [3.065, 7.719, -7.127], [3.077, 1.538, -7.089], [6.14, 1.501, -7.065], [0.006, 4.616, -7.053], [3.115, 4.656, -7.01], [4.608, 7.692, -6.028], [1.529, 7.703, -6.019], [1.535, 1.549, -6.012], [1.552, 4.609, -5.99], [4.611, 1.512, -5.971], [4.64, 4.655, -5.95], [1.539, 3.075, -4.896], [1.537, 6.164, -4.908], [1.538, 0.002, -4.91], [4.62, 3.079, -4.895], [4.622, 6.185, -4.886], [4.613, -0.02, -4.896], [3.079, 0.0, -3.81], [3.079, 3.079, -3.81], [3.079, 6.157, -3.81], [6.157, 0.0, -3.81], [6.157, 3.079, -3.81], [6.157, 6.157, -3.81], [3.079, 1.539, -2.721], [3.079, 4.618, -2.721], [3.079, 7.696, -2.721], [6.157, 1.539, -2.721], [6.157, 4.618, -2.721], [6.157, 7.696, -2.721], [4.618, 7.696, -1.633], [4.618, 1.539, -1.633], [4.618, 4.618, -1.633], [1.539, 7.696, -1.633], [1.539, 1.539, -1.633], [1.539, 4.618, -1.633], [4.618, 0.0, -0.544], [4.618, 3.079, -0.544], [4.618, 6.157, -0.544], [1.539, 0.0, -0.544], [1.539, 3.079, -0.544], [1.539, 6.157, -0.544], [0.0, 6.157, 0.544], [0.0, 0.0, 0.544], [0.0, 3.079, 0.544], [3.079, 6.157, 0.544], [3.079, 0.0, 0.544], [3.079, 3.079, 0.544], [0.0, 7.696, 1.633], [0.0, 1.539, 1.633], [0.0, 4.618, 1.633], [3.079, 7.696, 1.633], [3.079, 1.539, 1.633], [3.079, 4.618, 1.633], [1.539, 4.618, 2.721], [1.539, 7.696, 2.721], [1.539, 1.539, 2.721], [4.618, 4.618, 2.721], [4.618, 7.696, 2.721], [4.618, 1.539, 2.721], [1.539, 6.157, 3.81], [1.539, 0.0, 3.81], [1.539, 3.079, 3.81], [4.618, 6.157, 3.81], [4.618, 0.0, 3.81], [4.618, 3.079, 3.81], [3.078, 3.071, 4.897], [3.079, 6.145, 4.89], [3.079, 0.015, 4.899], [6.158, 3.071, 4.897], [6.158, 6.145, 4.89], [6.158, 0.015, 4.899], [6.158, 7.702, 5.96], [3.078, 7.702, 5.96], [-0.001, 4.596, 5.986], [3.08, 4.596, 5.986], [0.003, 1.552, 6.033], [3.076, 1.552, 6.033], [4.619, 7.679, 7.02], [1.54, 7.682, 7.022], [1.54, 4.59, 7.065], [4.618, 4.593, 7.07], [4.618, 1.573, 7.127], [1.54, 1.565, 7.142], [1.54, 6.157, 8.076], [4.618, 6.156, 8.093], [4.62, 9.218, 8.132], [1.541, 9.206, 8.177], [4.618, 3.105, 8.271], [1.539, 3.105, 8.273], [3.068, 6.096, 9.145], [0.011, 6.097, 9.146], [3.098, 9.006, 9.18], [6.14, 9.006, 9.18], [-0.0, 3.293, 9.384], [3.079, 3.292, 9.384], [3.183, 7.57, 10.587], [6.055, 7.568, 10.588], [3.076, 2.661, 11.327], [0.005, 2.663, 11.327], [4.618, 7.153, 11.554], [4.619, 0.441, 11.58], [1.539, 0.352, 11.578], [6.148, 5.096, 11.727], [3.092, 5.095, 11.727], [1.54, 3.051, 12.068], [4.619, 3.085, 12.071], [3.142, 7.691, 12.254], [6.096, 7.687, 12.255], [3.074, 8.844, 13.565], [0.005, 8.844, 13.565], [1.541, 4.228, 13.572], [4.619, 4.212, 13.578], [3.076, 2.174, 13.872], [0.002, 2.175, 13.873], [1.539, 6.781, 14.002], [4.618, 6.774, 14.002], [1.539, 0.15, 14.28], [4.617, 0.155, 14.293], [6.156, 4.74, 14.321], [3.08, 4.74, 14.322], [3.078, 5.875, 15.835], [6.159, 5.874, 15.835], [4.618, 1.277, 15.774], [1.54, 1.276, 15.772], [6.156, 8.471, 16.173], [3.079, 8.47, 16.173], [1.539, 3.845, 16.165], [4.618, 3.843, 16.167], [4.618, 6.423, 16.57], [1.539, 6.427, 16.56], [6.157, 1.817, 16.508], [3.078, 1.817, 16.506], [4.618, 7.541, 18.042], [1.539, 7.542, 18.04], [6.158, 2.939, 18.013], [3.078, 2.936, 18.009], [1.536, 0.892, 18.38], [4.617, 0.894, 18.385], [3.078, 5.506, 18.426], [6.159, 5.508, 18.426], [6.157, 8.092, 18.776], [3.077, 8.088, 18.771], [1.534, 3.481, 18.748], [4.622, 3.481, 18.75]]}, "structure_relaxed_in_r2scan": {"lattice_angstrom": [[6.157, 0.0, 0.0], [0.0, 9.236, 0.0], [-3.004, -1.568, 33.939]], "species": ["B", "B", "B", "B", "Lu", "Lu", "Lu", "Lu", "B", "B", "B", "B", "B", "B", "B", "B", "B", "B", "Lu", "Lu", "Lu", "Lu", "B", "B", "B", "C", "C", "C", "Si", "Si", "Si", "Si", "Si", "Si", "C", "C", "C", "C", "C", "C", "Si", "Si", "Si", "Si", "Si", "Si", "C", "C", "C", "C", "C", "C", "Si", "Si", "Si", "Si", "Si", "Si", "C", "C", "C", "C", "C", "C", "Si", "Si", "Si", "Si", "Si", "Si", "C", "C", "C", "C", "C", "C", "Si", "Si", "Si", "Si", "Si", "Si", "C", "C", "C", "C", "C", "C", "Si", "Si", "Si", "Si", "Si", "Si", "C", "C", "C", "C", "C", "C", "Si", "Si", "Si", "Si", "Si", "Si", "C", "C", "C", "C", "C", "C", "Si", "Si", "Si", "Si", "Si", "Si", "C", "C", "C", "C", "C", "C", "Si", "Si", "Si", "Si", "Si", "Si", "B", "B", "B", "B", "B", "Lu", "Lu", "Lu", "Lu", "B", "B", "B", "B", "B", "B", "B", "B", "Lu", "Lu", "Lu", "Lu", "B", "B", "B", "B", "B", "B", "B", "B", "Lu", "Lu", "Lu", "Lu", "B", "B", "B", "B", "B", "B", "B", "B", "Lu", "Lu", "Lu", "Lu", "B", "B", "B", "B"], "cartesian_positions_angstrom": [[6.078, 1.545, -13.646], [3.007, 1.546, -13.633], [1.471, 6.202, -13.594], [4.545, 6.196, -13.584], [6.076, 4.194, -13.348], [2.993, 4.172, -13.265], [1.467, 8.755, -13.231], [4.542, 8.768, -13.228], [4.551, 2.097, -12.92], [1.451, 2.051, -12.912], [3.011, 6.731, -12.842], [6.088, 6.731, -12.845], [1.437, 3.235, -11.591], [4.591, 3.243, -11.543], [6.093, 7.868, -11.41], [3.015, 7.869, -11.411], [6.096, 3.775, -10.937], [3.055, 3.71, -10.915], [6.073, 1.218, -10.854], [2.991, 1.247, -10.856], [4.577, 5.869, -10.718], [1.508, 5.772, -10.729], [4.554, 8.404, -10.69], [1.481, 8.368, -10.665], [0.969, 3.322, -9.69], [2.481, 3.486, -9.533], [4.574, 0.06, -9.363], [1.494, 0.013, -9.355], [3.051, 0.02, -8.236], [6.125, 0.0, -8.233], [0.19, 6.122, -8.198], [2.892, 6.137, -8.187], [5.848, 3.059, -8.083], [3.441, 3.139, -8.011], [6.148, 7.696, -7.133], [3.059, 7.718, -7.129], [3.074, 1.533, -7.086], [6.139, 1.495, -7.069], [0.017, 4.617, -7.05], [3.108, 4.664, -6.993], [4.609, 7.693, -6.036], [1.529, 7.711, -6.015], [1.532, 1.543, -6.009], [1.552, 4.607, -5.977], [4.61, 1.506, -5.971], [4.641, 4.661, -5.95], [1.539, 3.069, -4.891], [1.536, 6.166, -4.905], [1.538, 0.005, -4.902], [4.62, 3.077, -4.898], [4.625, 6.186, -4.886], [4.614, -0.021, -4.894], [3.079, 0.0, -3.81], [3.079, 3.079, -3.81], [3.079, 6.157, -3.81], [6.157, 0.0, -3.81], [6.157, 3.079, -3.81], [6.157, 6.157, -3.81], [3.079, 1.539, -2.721], [3.079, 4.618, -2.721], [3.079, 7.696, -2.721], [6.157, 1.539, -2.721], [6.157, 4.618, -2.721], [6.157, 7.696, -2.721], [4.618, 7.696, -1.633], [4.618, 1.539, -1.633], [4.618, 4.618, -1.633], [1.539, 7.696, -1.633], [1.539, 1.539, -1.633], [1.539, 4.618, -1.633], [4.618, 0.0, -0.544], [4.618, 3.079, -0.544], [4.618, 6.157, -0.544], [1.539, 0.0, -0.544], [1.539, 3.079, -0.544], [1.539, 6.157, -0.544], [0.0, 6.157, 0.544], [0.0, 0.0, 0.544], [0.0, 3.079, 0.544], [3.079, 6.157, 0.544], [3.079, 0.0, 0.544], [3.079, 3.079, 0.544], [0.0, 7.696, 1.633], [0.0, 1.539, 1.633], [0.0, 4.618, 1.633], [3.079, 7.696, 1.633], [3.079, 1.539, 1.633], [3.079, 4.618, 1.633], [1.539, 4.618, 2.721], [1.539, 7.696, 2.721], [1.539, 1.539, 2.721], [4.618, 4.618, 2.721], [4.618, 7.696, 2.721], [4.618, 1.539, 2.721], [1.539, 6.157, 3.81], [1.539, 0.0, 3.81], [1.539, 3.079, 3.81], [4.618, 6.157, 3.81], [4.618, 0.0, 3.81], [4.618, 3.079, 3.81], [3.078, 3.072, 4.897], [3.079, 6.151, 4.89], [3.079, 0.019, 4.9], [6.158, 3.072, 4.897], [6.157, 6.151, 4.89], [6.156, 0.018, 4.9], [6.156, 7.708, 5.965], [3.08, 7.709, 5.965], [-0.001, 4.603, 5.98], [3.08, 4.602, 5.979], [0.002, 1.554, 6.032], [3.077, 1.554, 6.033], [4.618, 7.686, 7.034], [1.54, 7.687, 7.028], [1.54, 4.597, 7.059], [4.618, 4.6, 7.065], [4.618, 1.582, 7.135], [1.539, 1.574, 7.144], [1.54, 6.162, 8.072], [4.618, 6.158, 8.098], [4.618, 9.228, 8.158], [1.539, 9.213, 8.181], [4.617, 3.116, 8.264], [1.539, 3.111, 8.263], [3.064, 6.077, 9.151], [0.016, 6.077, 9.152], [3.091, 9.051, 9.214], [6.145, 9.05, 9.214], [0.001, 3.297, 9.383], [3.076, 3.298, 9.383], [3.184, 7.532, 10.595], [6.055, 7.533, 10.594], [3.077, 2.634, 11.319], [0.001, 2.632, 11.317], [4.619, 7.146, 11.518], [4.616, 0.416, 11.577], [1.541, 0.317, 11.603], [6.162, 5.096, 11.726], [3.075, 5.097, 11.726], [1.54, 3.0, 12.078], [4.618, 3.04, 12.071], [3.158, 7.67, 12.254], [6.078, 7.671, 12.253], [3.075, 8.826, 13.579], [0.004, 8.825, 13.579], [1.538, 4.191, 13.568], [4.618, 4.186, 13.573], [3.078, 2.161, 13.881], [0.002, 2.162, 13.88], [1.539, 6.756, 13.985], [4.618, 6.731, 13.983], [1.54, 0.13, 14.287], [4.618, 0.135, 14.305], [6.159, 4.706, 14.326], [3.077, 4.708, 14.328], [3.075, 5.846, 15.845], [6.16, 5.846, 15.848], [4.617, 1.246, 15.81], [1.54, 1.256, 15.802], [6.156, 8.449, 16.19], [3.08, 8.449, 16.192], [1.538, 3.821, 16.183], [4.618, 3.82, 16.183], [4.618, 6.405, 16.572], [1.538, 6.418, 16.557], [6.157, 1.788, 16.54], [3.079, 1.79, 16.535], [4.617, 7.538, 18.076], [1.538, 7.547, 18.064], [6.156, 2.927, 18.062], [3.079, 2.926, 18.052], [1.535, 0.882, 18.427], [4.618, 0.884, 18.433], [3.077, 5.501, 18.457], [6.161, 5.499, 18.455], [6.154, 8.089, 18.805], [3.08, 8.086, 18.8], [1.532, 3.484, 18.79], [4.624, 3.48, 18.796]]}}], "notes_on_the_results": {"notes": ["at electron barriers under 0.02 eV the Fermi level is inside r²SCAN's own conduction band, whose electrons may hold the barrier up", "the search could add or remove atoms at the chemical potentials given, as if from a reservoir, and the interface energy includes what that gained; had the two crystals been their only source, with pure elements left over, the same cells would give 2.50 J/m², or less if those elements reacted in turn"]}, "run_times": ["structure search with the learned potential PET-MAD, 3 runs (155 to 251 atoms): 989 to 1,546 s each on 16 vCPUs (AMD EPYC).", "r²SCAN relaxation in our DFT code, 3 runs (155 to 251 atoms): 615 to 1,114 s each on 16 vCPUs (Intel Xeon).", "r²SCAN single point in our DFT code, 3 runs (155 to 251 atoms): 449 to 842 s each on 16 vCPUs (Intel Xeon)."]}